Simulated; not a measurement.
{"formula": "Pd8Ga2Al", "space_group": "Immm", "property": "Bader charges", "method": {"name": "r²SCAN, with Bader's analysis of the density", "program": "our DFT code", "known_error": "In our tests on over 100 crystals, our DFT code's and VASP's mean charges of an element differed by 0.01 e in the median, and by about 0.3 e at most, in perchlorates, where our DFT code's match a calculation with all the electrons."}, "notes": ["Sites are numbered by element in the order of the structure's list, and are given only where an element's atoms differ by 0.05 e or more.", "A Bader charge is not an oxidation state: in a salt it's usually smaller, and in an alloy it also counts how the atoms share the space.", "Our own script averages the atoms' charges, and gives any maximum of the density on a bond between two like atoms of a non-metal or metalloid to those atoms.", "Electrons between the atoms, as in an electride, count as an atom's unless the density has a maximum there."], "values": {"mean_charges_e": {"Pd": -0.39, "Ga": 0.67, "Al": 1.83}, "charges_of_unlike_sites_e": {"Pd1": -0.27, "Pd2": -0.51, "Pd3": -0.4}, "mean_basin_volumes_Å3": {"Pd": 16.8, "Ga": 11.3, "Al": 6.8}}, "structure": {"cell": {"a": 4.056, "b": 6.926, "c": 11.69}, "sites": [["Pd", "4g", 0, 0.3066, 0], ["Pd", "4i", 0, 0, 0.1411], ["Pd", "8l", 0, 0.2245, 0.339], ["Ga", "4j", 0.5, 0, 0.3108], ["Al", "2b", 0, 0.5, 0.5]], "relaxed_in": "r²SCAN", "starting_structure": "a calculated one from the Alexandria database"}, "ground_state": {"method": "r²SCAN", "program": "our DFT code", "energy_above_hull_meV_per_atom": 32, "magnetic_order": "none"}, "run_times": {"this_property": ["Our DFT code, r²SCAN single point with Bader charges (11 atoms, 540 k-points): 52 s on 4 vCPUs (Intel Xeon)."]}}